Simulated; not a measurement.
{"formula": "Mg4Te3Se", "space_group": "P-4m2", "property": "infrared spectrum", "method": {"name": "r²SCAN+rVV10, from the harmonic vibrations at Γ and the Born charges, with the response to a field in r²SCAN", "program": "dft", "known_error": "In our tests of r²SCAN on 200 measured infrared and Raman lines of 41 crystals, half of the frequencies were within 1.6% and nine in ten within 7%, soft ones worst, but no intensity was compared with a measurement."}, "notes": ["By symmetry, the optical modes are 3A1, seen in Raman spectra alone; and 4B2 + 7E, seen in both Raman and infrared spectra.", "Only a few kinds of bond are examined in naming a mode's motion, so it may also stretch others.", "The lines are at their harmonic, transverse frequencies. Stability away from Γ wasn't calculated. Intensities are areas, averaged over directions and for a mole of the formula as it's written. A relative one has the largest as 100, and is null where symmetry forbids the line. Brackets give the direction of the field that is absorbed. Only the main shares of the kinetic energy are given.", "The values leave out spin–orbit coupling.", "The remaining notes are on the crystal's structure and ground state.", "The gap in r²SCAN+rVV10 is typically 20 to 30% too narrow, by our tests.", "With spin–orbit coupling a gap in r²SCAN+rVV10 is usually too narrow, so it needn't be nearer the real one than the gap without."], "values": {"infrared_active_lines": 11, "strongest_line_cm-1": 254, "its_intensity_km_per_mol": 1036, "total_intensity_km_per_mol": 2153, "highest_polar_longitudinal_frequency_cm-1": 305, "lines": [{"frequency_cm-1": 46, "symmetry": "E (⊥ c)", "relative_intensity": 0, "raman_active": true, "kinetic_energy": "Te 74%, Mg 17%"}, {"frequency_cm-1": 48, "symmetry": "E (⊥ c)", "relative_intensity": 0, "raman_active": true, "kinetic_energy": "Te 82%, Mg 17%"}, {"frequency_cm-1": 71, "symmetry": "E (⊥ c)", "relative_intensity": 0, "raman_active": true, "kinetic_energy": "Se 50%, Te 28%, Mg 23%"}, {"frequency_cm-1": 86, "symmetry": "A1", "relative_intensity": null, "raman_active": true, "kinetic_energy": "Te 90%"}, {"frequency_cm-1": 96, "symmetry": "B2 (∥ c)", "relative_intensity": 0, "raman_active": true, "kinetic_energy": "Te 56%, Se 33%"}, {"frequency_cm-1": 134, "symmetry": "B2 (∥ c)", "relative_intensity": 0, "raman_active": true, "kinetic_energy": "Te 58%, Se 41%"}, {"frequency_cm-1": 236, "symmetry": "E (⊥ c)", "relative_intensity": 3, "raman_active": true, "kinetic_energy": "Mg 83%, Te 17%", "motion": "stretches Mg–Te"}, {"frequency_cm-1": 242, "symmetry": "E (⊥ c)", "relative_intensity": 32, "raman_active": true, "kinetic_energy": "Mg 83%, Te 16%", "motion": "stretches Mg–Te"}, {"frequency_cm-1": 246, "symmetry": "E (⊥ c)", "relative_intensity": 4, "raman_active": true, "kinetic_energy": "Mg 82%", "motion": "stretches Mg–Te"}, {"frequency_cm-1": 248, "symmetry": "B2 (∥ c)", "relative_intensity": 69, "raman_active": true, "kinetic_energy": "Mg 82%", "motion": "stretches Mg–Te"}, {"frequency_cm-1": 254, "symmetry": "E (⊥ c)", "relative_intensity": 100, "raman_active": true, "kinetic_energy": "Mg 77%, Se 18%", "motion": "stretches Mg–Se"}, {"frequency_cm-1": 287, "symmetry": "A1", "relative_intensity": null, "raman_active": true, "kinetic_energy": "Mg 95%"}, {"frequency_cm-1": 298, "symmetry": "A1", "relative_intensity": null, "raman_active": true, "kinetic_energy": "Mg 94%", "motion": "stretches Mg–Te"}, {"frequency_cm-1": 299, "symmetry": "B2 (∥ c)", "relative_intensity": 0, "raman_active": true, "kinetic_energy": "Mg 89%", "motion": "stretches Mg–Te"}]}, "structure": {"cell": {"a": 4.476, "c": 12.533}, "sites": [["Mg", "2g", 0, 0.5, 0.1314], ["Mg", "2g", 0, 0.5, 0.6074], ["Te", "1a", 0, 0, 0], ["Te", "2f", 0.5, 0.5, 0.2623], ["Se", "1d", 0, 0, 0.5]], "relaxed_in": "r²SCAN+rVV10", "starting_structure": "a calculated one from the Materials Project"}, "ground_state": {"method": "r²SCAN+rVV10", "program": "dft", "energy_above_hull_meV_per_atom": 19, "magnetic_order": "none"}, "notes_on_the_results": {"notes": ["The Born charges, as means over directions and each element's atoms, are 1.91 for Mg, −1.86 for Te and −2.07 for Se."]}, "run_times": {"this_property": ["r²SCAN+rVV10 finite-difference Γ-point phonons with their ground state (8 atoms, 72 k-points): 41 s on 16 vCPUs (AMD EPYC).", "r²SCAN DFPT permittivity and Born charges with their ground state (8 atoms, 72 k-points, further k-points of its own for the field's response): 16 s on 16 vCPUs (AMD EPYC).", "Together these used 15 vCPU-minutes."]}}